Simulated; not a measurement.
{"formula": "BaAl2S4", "space_group": "I422", "property": "refractive index and optical absorption", "method": {"name": "r²SCAN+rVV10 by independent particles, moved to HSE06's gap, without excitons, local fields, phonons or spin–orbit coupling", "program": "dft", "known_error": "In our tests on 54 crystals with direct gaps over 1.2 eV, it missed the refractive index measured below the gap by 3% on average, while Abbe numbers were about a quarter too high, and absorption near the edge was often only half the measured."}, "notes": ["The remaining notes are on the crystal's structure and ground state.", "The gap in r²SCAN+rVV10 is typically 20 to 30% too narrow, by our tests."], "caution": "The crystal's structure or ground state is in some doubt; see the notes after the results.", "structure": {"cell": {"a": 7.747, "c": 5.883}, "sites": [["Ba", "2a", 0, 0, 0], ["Al", "4c", 0, 0.5, 0], ["S", "8j", 0.1565, 0.6565, 0.25]], "relaxed_in": "r²SCAN+rVV10", "starting_structure": "a calculated one from the Open Quantum Materials Database"}, "values": {"refractive_index_at_long_wavelengths": 2.05, "electronic_permittivity": 4.22, "refractive_index_at_589_nm": 2.11, "refractive_index_at_589_nm_by_polarisation": {"across c": 2.1, "along c": 2.14}, "birefringence_at_long_wavelengths": 0.037, "birefringence_at_589_nm": 0.041, "abbe_number": 28, "onset_of_direct_absorption_at_1_per_μm_eV": 5.03, "onset_above_band_gap_eV": 0.1, "onset_of_direct_absorption_at_10_per_μm_eV": 5.83, "direct_absorption_at_589_nm_per_μm": 0, "efficiency_of_an_ideal_solar_cell_0.5_μm_thick_by_direct_absorption_percent": 0.0}, "ground_state": {"method": "r²SCAN+rVV10", "program": "dft", "energy_above_hull_meV_per_atom": 13, "magnetic_order": "none"}, "notes_on_the_results": {"notes": ["Every transition is moved up by 0.80 eV, which makes the least direct gap 4.94 eV, as in HSE06. That is also its band gap, to within 0.02 eV.", "The transition across r²SCAN+rVV10's least direct gap, at Γ, is allowed: its Kane energy 2|p|²/m is 1.73 eV, as a mean over polarisations (1.6 across c and 2.0 along c). That is summed over the 3 transitions within about 0.03 eV of the lowest.", "The polarisations' onsets lie close together: their spread, from where one reaches 1 per μm to where all do, is 0.03 eV.", "Up to 12 eV, the mean ε₂, smoothed by 0.1 eV, has a peak of 11 at 7.1 eV.", "The onsets share the error of HSE06's gap. In our tests on crystals other than halides to which it gave 4 to 6 eV, HSE06 missed 14 measured band gaps by 0.4 eV on average, nearly always too narrow, and 28 edges of absorption by as much, either way.", "The remaining notes are on the crystal's structure and ground state.", "The crystal lies 13 meV per atom above another structure of this formula, one from OQMD in space group Fddd."]}, "run_times": {"this_property": ["HSE06 single point with band energies (7 atoms, 45 k-points, bands at 7 k-points): 9 s on 16 vCPUs (AMD EPYC).", "r²SCAN+rVV10 single point with independent-particle optics (7 atoms, 96 k-points, 48-point k-mesh for the optics, 58 bands, k·p interpolation between the k-points): 22 s on 4 vCPUs (AMD EPYC).", "r²SCAN+rVV10 single point with independent-particle optics (7 atoms, 96 k-points, 1 k-point for the optics, 22 empty bands): 14 s on 4 vCPUs (AMD EPYC).", "Together these used 4.8 vCPU-minutes."]}}